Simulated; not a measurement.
{"formula": "GaSb", "space_group": "F-43m", "property": "the elastic constants, and the bulk, shear and Young's moduli", "method": {"name": "small strains, starting from the crystal as relaxed in LAK", "program": "VASP 6.6.1", "run_in": "LAK", "as_run": ["VASP strained the relaxed crystal, in LAK."], "in_general": "The cell is strained slightly along each independent direction, its atoms are relaxed, and the elastic constants are read from the stresses, in the ground state's own method and magnetic order. The moduli are Hill's means for a dense polycrystal at 0 K. They say how a perfect crystal gives at first, and nothing of when it yields or breaks. Our DFT code, VASP or ABINIT gives the forces and stresses, and our own scripts fit the constants to them. Outside our DFT code they also relax the atoms, and they correct VASP's stress for its cutoff."}, "notes": ["VASP strained the relaxed crystal, in LAK."], "values": {"bulk_modulus_in_GPa": 49, "shear_modulus_in_GPa": 36, "Young's_modulus_in_GPa": 87}, "structure": {"cell": {"a": 6.268}, "sites": [["Ga", "4a", 0, 0, 0], ["Sb", "4c", 0.25, 0.25, 0.25]], "relaxed_in": "LAK", "starting_structure": "a calculated one from the Materials Project"}, "notes_on_the_results": {"notes": ["Elastic constants in GPa (atoms relaxed under strains of about 1%): C₁₁ = 84.2, C₁₂ = 32.1, C₄₄ = 45.1.", "A polycrystal, by Hill's mean: bulk modulus 49.5 GPa, shear modulus 36.2 GPa, Young's modulus 87.3 GPa, Poisson's ratio 0.21."]}, "run_times": {"this_calculation": ["The learned potential PET-OMat, finite-difference Hessian to precondition DFT's relaxation, 2 runs (2 atoms): 9 s each on 4 vCPUs (AMD EPYC).", "VASP, LAK relaxation in a fixed cell for the elastic constants, 2 runs (2 atoms, 19×19×19 k-mesh, 3 steps): 13 to 15 min each on 16 vCPUs.", "Together these used 7.5 vCPU-hours."]}}